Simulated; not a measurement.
{"formula": "Y2AgAl3", "space_group": "Fmmm", "property": "plasma frequency and Fermi velocity", "method": {"name": "r²SCAN", "program": "The DFT code and BoltzTraP2 26.3.1", "known_error": "In our tests on 28 metals, its plasma frequencies missed the measured ones by 13% in the median and were mostly too high, most of all in the magnets Fe and FeSn, at 1.7 and 2.6 times the measured."}, "notes": ["BoltzTraP2 interpolated the bands from 7406 irreducible k-points. The sums over the Fermi surface are at 300 K, without spin–orbit coupling. The plasma frequency is Drude's, unscreened. All electrons are taken to have one mean free path λ, which isn't calculated. Correlations that make electrons heavier are left out."], "caution": "The crystal's structure or ground state is in some doubt; see the notes after the results.", "structure": {"cell": {"a": 7.22, "b": 9.078, "c": 15.769}, "sites": [["Y", "8f", 0.25, 0.25, 0.25], ["Y", "8g", 0.2475, 0, 0], ["Ag", "8i", 0, 0, 0.168], ["Al", "8i", 0, 0, 0.3343], ["Al", "16m", 0, 0.2497, 0.0833]], "relaxed_in": "r²SCAN", "starting_structure": "a calculated one from the Alexandria database"}, "values": {"plasma_frequency_eV": 3.7, "rms_fermi_velocity_1e5_m_per_s": 4.4, "resistivity_times_mean_free_path_1e-16_ohm_m2": 17.3, "lowest_plasma_frequency_eV": 3.48, "highest_plasma_frequency_eV": 4.08, "resistivity_times_mean_free_path_along_best_axis_1e-16_ohm_m2": 15.3, "resistivity_times_mean_free_path_along_worst_axis_1e-16_ohm_m2": 19.3}, "ground_state": {"method": "r²SCAN", "program": "dft", "energy_above_hull_meV_per_atom": 30, "magnetic_order": "none"}, "notes_on_the_results": {"notes": ["The plasma frequency is 4.08 eV along a, 3.51 along c and 3.48 along b, with a root mean square of 3.70. On their own k-mesh, these sums have 0.58 states per eV and atom at the Fermi level.", "The resistivity times λ is 15.3 × 10⁻¹⁶ Ω m² along a, 17.9 along b and 19.3 along c, with a harmonic mean of 17.3.", "The remaining notes are on the crystal's structure and ground state.", "Another structure of this formula, one from Alexandria in space group Cm, lies 9 meV per atom below the crystal."]}, "run_times": {"this_property": ["r²SCAN single point with band energies, 16 runs (12 atoms, 189 k-points): from 5 s (bands at 60 k-points) to 69 s (bands at 1,481 k-points) on 16 vCPUs, summing to 7.2 min.", "BoltzTraP2, band interpolation and Boltzmann transport, 5 runs (12 atoms, 7 bands): from 3 s (60 irreducible k-points) to 34 s (2,526 irreducible k-points) on 4 vCPUs (AMD EPYC), summing to 52 s.", "BoltzTraP2, band interpolation and Boltzmann transport (12 atoms, 7 bands, 7,406 irreducible k-points): 3.4 min on 32 vCPUs (AMD EPYC).", "Together these used 3.8 vCPU-hours."]}}